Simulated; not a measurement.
{"formula": "Mg2UMoO6", "space_group": "R3", "property": "relaxed structure and formation energy", "method": {"name": "r²SCAN+U (U = 1 eV on uranium and 2.7 eV on Mo)", "program": "dft", "known_error": "On oxides and halides of Ce and uranium in our tests, it missed measured formation enthalpies by 0.04 eV per atom on average."}, "notes": ["A learned potential took the relaxation's first steps, and DFT finished it. No distortion of lower symmetry was looked for, except any that an order of spins or orbitals brings, so the crystal may be unstable against one.", "The values with spin–orbit coupling rest on a further run, with no atom moved and the spins started along c. All the others leave it out.", "The hull is built from a list of measured and predicted phases of these elements, in the same method. Most of those were relaxed by a learned potential and then loosely by DFT, which in a few left the potential's cell as it was.", "The energies of the metals with a U, and of O₂, F₂ and Cl₂, each have a shift that is fitted to measured formation enthalpies.", "A label such as Mg1 counts that element's sites, in the structure's order.", "Our list of phases has no other structure of this formula, so none was compared.", "The moments on uranium are the spins alone, without the orbital moment, which opposes the spin and is usually as large or larger. The real moments on uranium, and their order, may be quite different, or they may vanish.", "Uranium has no stable isotope, so this crystal is radioactive.", "The formation energy isn't corrected for spin–orbit coupling.", "The gap in r²SCAN+U may be too narrow, but a U on Mo or W can also open a gap in a crystal that is really a metal.", "r²SCAN+U can choose the wrong magnetic order, or give one to a crystal that really has none."], "caution": "Some of these results are doubtful; see the notes after them.", "structure": {"cell": {"a": 5.373, "c": 14.412}, "sites": [["Mg", "3a", 0, 0, 0], ["Mg", "3a", 0, 0, 0.4986], ["U", "3a", 0, 0, 0.2078], ["Mo", "3a", 0, 0, 0.7044], ["O", "9b", 0.0049, 0.7003, 0.1077], ["O", "9b", 0.0111, 0.3046, 0.6079]], "relaxed_in": "r²SCAN+U (U = 1 eV on uranium and 2.7 eV on Mo)", "before_relaxation": {"source": "a calculated one from the Alexandria database", "space_group": "R3", "cell": {"a": 5.429, "c": 14.623}, "sites": [["Mg", "3a", 0, 0, 0], ["Mg", "3a", 0, 0, 0.4999], ["U", "3a", 0, 0, 0.2076], ["Mo", "3a", 0, 0, 0.7056], ["O", "9b", 0.0035, 0.7, 0.1099], ["O", "9b", 0.0061, 0.3054, 0.6091]]}}, "values": {"formation_energy_eV_per_atom": -2.9, "energy_above_hull_meV_per_atom": 43, "band_gap_eV": 2.4, "gap_is_direct": false, "least_direct_gap_eV": 2.47, "density_g_per_cm3": 6.62, "volume_Å3_per_atom": 12.01, "magnetic_order": "ferromagnetic", "kind_of_order_is_decided_in_this_method": true, "net_moment_μB_per_formula_unit": 4.0, "band_gap_with_spin_orbit_eV": 2.32, "dimensions_of_bonding": 3, "is_polar": true, "nearest_neighbours_Å": {"Mg–O": 2.03, "Mo–O": 2.13, "U–O": 2.16}, "neighbours": {"Mg1": "6 O (3 at 2.03 and 3 at 2.25 Å) [MgO₆ octahedron, uneven bonds, angles 78 to 104°]", "Mg2": "6 O (3 at 2.04 and 3 at 2.25 Å) [MgO₆ octahedron, uneven bonds, angles 76 to 105°]", "U": "6 O (3 at 2.16 and 3 at 2.17 Å) [UO₆ octahedron, angles 81 to 102°]", "Mo": "6 O (3 at 2.13 and 3 at 2.15 Å) [MoO₆ octahedron, angles 82 to 100°]", "O1": "2 Mg at 2.04 and 2.25 Å, 1 Mo at 2.15 Å and 1 U at 2.17 Å", "O2": "2 Mg at 2.03 and 2.25 Å, 1 Mo at 2.13 Å and 1 U at 2.16 Å"}, "shortest_distances_of_other_pairs_Å": {"Mg–Mo": 2.97, "Mg–U": 3.0, "U–Mo": 3.89, "Mg–Mg": 3.91}, "lowest_mixture_of_other_formulas": [{"formula": "MgO", "space_group": "Fm-3m", "share_of_atoms": 0.4, "formation_energy_eV_per_atom": -3.047, "structure_is_from": "the Materials Project"}, {"formula": "MoO2", "space_group": "P4_2/mnm", "share_of_atoms": 0.3, "formation_energy_eV_per_atom": -2.052, "structure_is_from": "the Materials Project"}, {"formula": "UO2", "space_group": "Cmce", "share_of_atoms": 0.3, "formation_energy_eV_per_atom": -3.696, "structure_is_from": "our own calculations"}], "energy_above_that_mixture_meV_per_atom": 43}, "notes_on_the_results": {"notes": ["Through its 6 O, Mg1 shares a face with 1 U, edges with 3 Mo, and corners with 6 Mg (Mg–O–Mg 132 to 133°) and 3 U. Through its 6 O, Mg2 shares a face with 1 Mo, edges with 3 U, and corners with 6 Mg (Mg–O–Mg 132 to 133°) and 3 Mo. Through its 6 O, U shares a face with 1 Mg, edges with 3 Mg, and corners with 3 Mg and 6 Mo. Through its 6 O, Mo shares a face with 1 Mg, edges with 3 Mg, and corners with 3 Mg and 6 U.", "The formation energy is relative to hcp Mg, uranium's fitted energy, Mo's fitted energy and O₂'s fitted energy.", "Occupations of the f and d shells' natural orbitals, out of 1 for each spin, with U = 2.7 eV on Mo and 1 eV on uranium: U, majority 1.00, 0.25 × 3, 0.08 × 3 and minority 0.16, 0.15 × 2, 0.07 × 3, 0.01; Mo, majority 0.97 × 3, 0.29 × 2 and minority 0.25 × 2, 0.11, 0.10 × 2. These 5f orbitals are found without spin–orbit coupling, which would mix them, so the real states are combinations of them.", "The electrons with a U may settle in several states, and this is the lowest that a search found in this cell.", "The band gap is indirect, from a point near k = (0.66, −0.39, 0.54) to the zone-boundary point k = (0.5, 0, 0.5). Both edges of the gap belong to the majority spin. The least direct gap within one spin lies at a point near k = (0.59, −0.23, 0.42). Here k is in the reciprocal axes of the conventional cell."]}, "run_times": {"relaxation_and_ground_state": ["The learned potential PET-OMat, first guess at the structure, which DFT may not use (10 atoms): 12 s on 4 vCPUs (AMD EPYC).", "r²SCAN+U single point, 10 runs: from 10 s (10 atoms, 4×4×4 k-mesh, light settings) to 69 s (10 atoms, 7×7×7 k-mesh, spin-polarised) on 4 vCPUs (Intel Xeon), summing to 3.9 min.", "r²SCAN+U single point, 8 runs (spin-polarised): from 9 s (20 atoms, 32 k-points, light settings) to 4.7 min (40 atoms, 128 k-points) on 16 vCPUs, summing to 10 min.", "r²SCAN+U search for the lowest filling of the orbitals, 2 runs (10 atoms, 25 k-points, spin-polarised, light settings): 8 to 15 s each on 4 vCPUs (Intel Xeon).", "r²SCAN+U relaxation, 3 runs (spin-polarised): from 74 s (10 atoms, 98 k-points, 8 steps) to 22 min (40 atoms, 128 k-points, 5 steps) on 16 vCPUs (Intel Xeon), summing to 25 min.", "r²SCAN+U single point with band energies, 3 runs (10 atoms, 8×8×8 k-mesh, spin-polarised): from 24 s (bands at 15 k-points) to 31 s (bands at 52 k-points) on 16 vCPUs (Intel Xeon), summing to 82 s.", "r²SCAN+U single point with band energies (10 atoms, 4×4×4 k-mesh, bands at 19 k-points, spin-polarised): 33 s on 4 vCPUs (Intel Xeon).", "r²SCAN+U+SOC single point with band energies (10 atoms, 4×4×4 k-mesh, bands at 19 k-points): 28 s on 16 vCPUs (AMD EPYC).", "Together these used 10 vCPU-hours."]}}